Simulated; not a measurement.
{"formula": "SiSeS", "space_group": "P2_1/c", "property": "point defect", "of": {"defect": "Al on Si's site"}, "method": {"name": "HSE06 supercell at one k-point, with the atoms held where r²SCAN+rVV10 left them after a search in PBEsol, and corrected for its size", "program": "VASP 6.6.1, with our DFT code for the band gap and the permittivities, and pydefect 0.10.1 for the correction", "known_error": "Only two deep acceptors' levels were checked, which were 0.06 and 0.13 eV deeper than measured; it binds localised holes less deeply than our study in r²SCAN, by up to 2 eV in the widest gaps."}, "notes": ["Charges from +3 to −1 were calculated, in a supercell of 48 atoms whose images lie 10.8 Å apart. There, at one mean-value k-point, away from Γ, VASP relaxed 13 defect structures with PBEsol, and then, with r²SCAN+rVV10, the best at each charge that the defect held. A relaxation stops, often at its first step in the second functional, once it is predicted to gain under 4 meV more in the first or 8 meV in the second, and that gain is counted. One that runs out of steps may have up to 50 meV left. The size correction (after Kumagai and Oba) uses a static permittivity of 4.3 to 7.4 by axis.", "This Al has no valence electron left to give once the defect's charge is −1, so at +1 the further holes are on the host's atoms, some of which may have formed a new bond. Only the nearest neighbours are listed, so longer bonds may be left out.", "The remaining notes are on the crystal's structure and ground state.", "The gap in r²SCAN+rVV10 is typically 20 to 30% too narrow, by our tests."], "caution": "Some of these results are doubtful; see the notes after them.", "structure": {"cell": {"a": 6.657, "b": 7.685, "c": 6.173, "beta": 108.12}, "sites": [["Si", "4e", 0.1267, 0.1316, 0.1242], ["Se", "4e", 0.2684, 0.129, 0.5122], ["S", "4e", 0.2099, 0.6148, 0.5143]], "relaxed_in": "r²SCAN+rVV10", "starting_structure": "a calculated one, made by putting other elements into a structure from the Materials Project or the Crystallography Open Database and relaxing it with the learned potential PET-OMat"}, "values": {"host_band_gap_eV": 3.69, "stable_charges": [1, 0, -1], "transition_levels": [{"charges": "+1/0", "above_valence_band_eV": 0.55, "below_conduction_band_eV": 3.15}, {"charges": "0/-1", "above_valence_band_eV": 0.8, "below_conduction_band_eV": 2.9}]}, "ground_state": {"method": "r²SCAN+rVV10", "program": "our DFT code", "energy_above_hull_meV_per_atom": 5, "magnetic_order": "none"}, "notes_on_the_results": {"notes": ["VASP then ran HSE06 on five of the defect's structures and on the perfect cell, with the atoms held. Those are the states that were stable in r²SCAN or might become so, and the hybrid hasn't tested any other charge. The valence-band top is the perfect cell's highest level, moved by r²SCAN's step from its k-point to the true top, and the gap of 3.7 eV is HSE06's by our DFT code.", "As the Fermi level rises through the gap, the defect's charge goes from +1 to 0, then −1. (+1/0) lies 0.55 eV above the valence-band top and 3.15 eV below the conduction-band bottom. (0/−1) lies 0.80 eV above the valence-band top and 2.90 eV below the conduction-band bottom.", "Counting from the valence-band top, the study from r²SCAN+rVV10's energies, in the same gap, has (+1/0) unsettled at 0.13 eV; (0/−1) at 1.08 eV. That study's energy at a charge of 0 isn't plain r²SCAN's, whose self-interaction tends to spread a carrier. The trapped hole's energy is taken from its orbital, as calculated in the same structure without that carrier.", "At a charge of −1, it has 2 S at 2.25 Å and 2 Se at 2.38 Å, where Si had 2 S at 2.14 Å and 2 Se at 2.28 Å. At a charge of 0, with one unpaired electron and 85% of the atoms' spin on two Se, it has 2 S at 2.24 Å and 2 Se at 2.36 to 2.46 Å, where Si had 2 S at 2.14 Å and 2 Se at 2.28 Å. At a charge of +1, it has 2 S at 2.22 Å and 2 Se at 2.35 to 2.61 Å, where Si had 2 S at 2.14 Å and 2 Se at 2.28 Å, and lies 0.5 Å off the site, and 2 Se atoms have moved 0.8 Å off their sites.", "With self-interaction taken out, the study in r²SCAN traps a hole 1.08 eV from the valence-band top, at a charge of 0. Methods can differ by half an eV or more on such a carrier, even on one structure.", "In the study in r²SCAN, the last hole at a charge of +1 is bound hardly more deeply, if at all, than one that traps itself in the perfect crystal, which gains 0.28 eV with its self-interaction avoided. So it may belong or pass to the host, and that charge may not be stable. HSE06 often makes so wide a gap too narrow, by a few tenths of an eV or, in the widest, by over 2 eV, so levels may lie further from one edge or both than is given, and one just inside the true gap may be missed."]}, "run_times": {"this_property": ["Our DFT code, r²SCAN single point, 2 runs (12 atoms): 4 s (36 k-points) and 11 s (144 k-points) on 4 vCPUs (AMD EPYC).", "Our DFT code, r²SCAN single point with band energies (12 atoms, 36 k-points, bands at 99 k-points): 10 s on 16 vCPUs (Intel Xeon).", "Our DFT code, r²SCAN single point with band energies, 3 runs (12 atoms): from 9 s (36 k-points, bands at 15 k-points) to 19 s (72 k-points, bands at 4 k-points) on 4 vCPUs, summing to 43 s.", "Our DFT code, HSE06 single point with band energies (12 atoms, 20 k-points, bands at 3 k-points): 81 s on 16 vCPUs (AMD EPYC).", "Our DFT code, r²SCAN DFPT Γ-point phonons, permittivity and Born charges with their ground state (12 atoms, 36 k-points, further k-points of its own for the field's response): 29 s on 16 vCPUs (AMD EPYC).", "pydefect, finite-size charge corrections, 24 runs: 2 to 6 s each on 4 vCPUs, summing to 81 s.", "Its runs, timed or not, include those on the perfect crystal, and the semilocal search for the defect's structures."]}}